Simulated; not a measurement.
{"formula": "C22H14", "space_group": "P2_1", "property": "point defect", "of": {"defect": "P on C's site", "site": ["C", "2a", 0.3959, 0.4555, 0.585]}, "method": {"name": "r²SCAN+rVV10 supercell at one k-point, searched from several starting structures in PBEsol, corrected for its size, and set against HSE06's band edges", "program": "VASP 6.6.1, with our DFT code for the band edges and the permittivity, and pydefect 0.10.1 for the correction"}, "notes": ["The remaining notes are on the crystal's structure and ground state.", "In a crystal of molecules, the gap in r²SCAN+rVV10 was typically 35 to 45% narrower than by G₀W₀ in our tests."], "caution": "Some of these results are doubtful; see the notes after them.", "values": {"host_band_gap_eV": 2.96, "stable_charges": [1, 0, -1], "transition_levels": [{"charges": "+1/0", "above_valence_band_eV": 0.59, "below_conduction_band_eV": 2.38}, {"charges": "0/-1", "above_valence_band_eV": 2.46, "below_conduction_band_eV": 0.5}], "formation_energy_with_fermi_level_at_valence_band_top_eV": {"+1": 1.15, "0": 1.74, "-1": 4.2}, "formation_energy_with_fermi_level_in_mid_gap_eV": 1.74, "growth_for_these_energies": {"chemical_potentials_from_elements_at_0_K_eV": {"P": 0.0, "C": 0.0}, "in_equilibrium_with": ["the phases into which the crystal would decompose, in its place", "elemental C", "elemental P", "solid CH₄ from the Materials Project"]}, "unpaired_electrons": {"+1": 0, "0": 1, "-1": 0}, "capture_of_a_carrier": {"charge_before": 1, "captures": "electron", "zero_phonon_line_eV": 2.38, "relaxation_energy_eV": 0.54, "mean_phonon_energy_meV": 51, "huang_rhys_factor": null, "classical_barrier_to_nonradiative_capture_eV": 1.58, "emission_peak_if_radiative_eV": 1.84, "emission_width_at_300_K_eV": 0.45}}, "structure": {"cell": {"a": 8.33, "b": 5.948, "c": 13.329, "beta": 89.36}, "sites": [["C", "2a", -0.0002, 0.0104, 0.1569], ["C", "2a", 0.0381, 1.0091, 0.2573], ["C", "2a", 0.0534, 0.8377, 0.0931], ["C", "2a", 0.1269, 1, 0.4712], ["C", "2a", 0.1291, 0.8336, 0.2991], ["C", "2a", 0.1419, 0.6631, 0.1317], ["C", "2a", 0.1702, 0.9957, 0.5698], ["C", "2a", 0.1718, 0.8265, 0.4039], ["C", "2a", 0.1796, 0.656, 0.2345], ["C", "2a", 0.2604, 0.6423, 0.4414], ["C", "2a", 0.2614, 0.817, 0.6099], ["C", "2a", 0.2682, 0.4741, 0.275], ["C", "2a", 0.2682, 0.9846, 0.783], ["C", "2a", 0.3064, 0.467, 0.374], ["C", "2a", 0.3051, 0.6372, 0.5454], ["C", "2a", 0.3082, 0.8129, 0.7141], ["C", "2a", 0.3156, 0.9729, 0.8818], ["C", "2a", 0.3959, 0.4555, 0.585], ["C", "2a", 0.3982, 0.6267, 0.7498], ["C", "2a", 0.4047, 0.7885, 0.9163], ["C", "2a", 0.4408, 0.4507, 0.6827], ["C", "2a", 0.4451, 0.6184, 0.8509], ["H", "2a", -0.0033, 0.1464, 0.3039], ["H", "2a", 0.025, 0.8423, 0.014], ["H", "2a", 0.0728, 0.6465, 0.8721], ["H", "2a", 0.0577, 0.1419, 0.4449], ["H", "2a", 0.1334, 0.1338, 0.6176], ["H", "2a", 0.1845, 0.5275, 0.0838], ["H", "2a", 0.199, 0.129, 0.7595], ["H", "2a", 0.2818, 0.1067, 0.9332], ["H", "2a", 0.3059, 0.3397, 0.2252], ["H", "2a", 0.3739, 0.3242, 0.4008], ["H", "2a", 0.4307, 0.3171, 0.5371], ["H", "2a", 0.4403, 0.7789, 0.9942], ["H", "2a", 0.4847, 0.975, 0.1249], ["H", "2a", 0.4904, 0.8101, 0.2889]], "relaxed_in": "r²SCAN+rVV10", "starting_structure": "a measured one from the Crystallography Open Database"}, "ground_state": {"method": "r²SCAN+rVV10", "program": "our DFT code", "energy_above_hull_meV_per_atom": 135, "magnetic_order": "none"}, "notes_on_the_results": {"notes": ["Charges from +1 to −1 were calculated, in a supercell of 144 atoms whose images lie 10.2 Å apart. There, at one mean-value k-point, away from Γ, VASP relaxed 13 defect structures with PBEsol, and then, with r²SCAN+rVV10, the best at each charge that the defect held. A relaxation stops, often at its first step in the second functional, once it is predicted to gain under 4 meV more in the first or 8 meV in the second, and that gain is counted. One that runs out of steps may have up to 50 meV left. The size correction (after Kumagai and Oba) uses a static permittivity of 2.8 to 4.9 by axis. Of three sites it is on the one that is lowest at a charge of +1, by 0.11 and 0.17 eV in PBEsol. Its other charges were started only there, and on another site its levels may differ. Of the 22 sites that C has, only three were calculated.", "Aligned by the mean electrostatic potential, HSE06's valence-band top lies 0.22 eV below r²SCAN+rVV10's, and its conduction-band bottom 0.34 eV above r²SCAN+rVV10's, whose gap is 2.41 eV with the supercell's settings. Unless it is said below, a deep level stays put while those edges move, so its depth changes by that edge's shift.", "At a charge of +1, it has 1 H at 1.40 Å and 1 C at 1.67 Å, where C had 1 H at 1.08 Å and 1 C at 1.36 Å, and lies 0.5 Å off the site. At a charge of 0, with one unpaired electron and 36% of the atoms' spin on two C, it has 1 H at 1.41 Å, where C had 1 H at 1.08 Å, and lies 0.3 Å off the site, and one H atom has moved 1.4 Å off its site. At a charge of −1, it has 1 H at 1.44 Å and 1 C at 1.75 Å, where C had 1 H at 1.08 Å and 1 C at 1.36 Å, and lies 0.3 Å off the site, and one H atom has moved 1.6 Å off its site.", "By these energies the crystal can't form from H₂ at 1000 K and 1 bar (−0.71 eV for H), so, of the growths that its competing phases allow, the one that needs the least of that gas is taken, whether or not it is the best. These energies put the crystal 135 meV per atom above its competing phases of other formulas, so it is taken as level with them, which narrows the chemical potentials' range or fixes them.", "At a charge of +1 the defect can capture an electron from the conduction-band bottom, which frees 2.38 eV. The atoms then move, by 6.3 amu^½ Å in mass-weighted distance, and give 0.54 eV to phonons, so the emission peaks at 1.84 eV. By the forces that set off that motion, the phonons' mean energy is 51 meV, and so the Huang–Rhys factor is 10. That makes the band 0.39 eV wide at half its height in the cold, and 0.45 eV at 300 K. The two states' parabolas cross 1.6 eV up, which is the classical barrier to capture without light. Any error in HSE06's gap passes into these energies. Stiff modes rule the phonons' mean energy, and far softer ones the atoms' motion, so that Huang–Rhys factor can't be trusted. In our tests in GaN, this method's emission peaks were 0.15 to 0.9 eV too low.", "No growth is in equilibrium with so unstable a crystal. Its own atoms' chemical potentials are on average 0.14 eV higher than those that are used, and one element's may be many times that, which would shift the formation energies, but not the levels.", "Only the nearest neighbours are listed, so longer bonds may be left out. HSE06 often makes so wide a gap too narrow, by a few tenths of an eV or, in the widest, by over 2 eV, so levels may lie further from one edge or both than is given, and one just inside the true gap may be missed. The edges' error also passes into the formation energies of charged states, and of those with a shallow or localised carrier."], "on_the_method": {"known_error": "Twenty donors' levels were 0.15 eV from measured ones on average, but the seven deeper than 0.1 eV were 0.4 off and the worst 1.4; formation energies were 0.5 eV off for Schottky and Frenkel pairs, nearly all in halides, and a like calculation of neutral oxygen vacancies was 0.8 eV off."}}, "run_times": {"this_property": ["Our DFT code, r²SCAN single point, 2 runs (72 atoms): 16 s (18 k-points) and 21 s (60 k-points) on 16 vCPUs.", "Our DFT code, r²SCAN single point with band energies, 4 runs (72 atoms): from 16 s (32 k-points, bands at 4 k-points) to 39 s (18 k-points, bands at 23 k-points) on 16 vCPUs, summing to 1.8 min.", "Our DFT code, HSE06 single point with band energies (72 atoms, 18 k-points, bands at 1 k-point): 5.2 min on 32 vCPUs (Intel Xeon).", "Our DFT code, r²SCAN DFPT Γ-point phonons, permittivity and Born charges with their ground state (72 atoms, 24 k-points, further k-points of its own for the field's response): 4.0 min on 16 vCPUs (AMD EPYC).", "pydefect, finite-size charge corrections, 13 runs: 2 to 4 s each on 4 vCPUs (AMD EPYC), summing to 34 s.", "Its runs, timed or not, include those on the perfect crystal, and any on an element, but not those behind its hull of competing phases."]}}